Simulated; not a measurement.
{"property": "how strain changes a hop's barrier", "host": "SiGe ordered as zinc blende", "formula": "SiGe", "defect": "an interstitial Pd", "symbol": "Pd_i", "method": "Plane-wave PAW DFT, in a supercell of 256 sites with one k-point away from Γ, Gaussian smearing of 0.01 eV and no symmetry, at 0 K and without vibrations, dispersion or spin–orbit coupling. The starts are the lowest form and the highest saddle of the lowest path for long-range travel that a search with elastic bands had found in r²SCAN, without strain and with an older build. r²SCAN relaxed the atoms to 0.005 eV/Å without strain, and to 0.01 at each strain of the series. The saddle, to twice those forces, came from a minimum-mode search that tested its curvature and order once but not its ends, and was mostly followed by relaxations across that mode and our own Newton steps along it. HSE06 and PBEsol each moved the atoms again, without strain. Each method has its own lattice and elastic constants, and its cutoff's middle is 450 eV in r²SCAN, 390 eV in HSE06 and 390 eV in PBEsol. Each relaxed cell was searched for lower electronic states. A strained one starts from the unstrained structure and magnetic order, so another form may come lower under strain. Dipoles come from the stress less the perfect supercell's, averaged over the defect's own symmetry.", "known_error": "This kind missed its check against measurements. The main methods missed five measured migration volumes, all small, by 93% of their mean size on average. Only one was in a host with a gap, germanium, where r²SCAN has the right sign but over twice the size. No saddle's anisotropy was checked. A migration volume can depend on the supercell's size, mostly in oxides and Ge. In r²SCAN a larger supercell changed 13 of 77 migration volumes by over 10% and 0.5 Å³, with a median of 19% among those. Ten of them were among the 32 in oxides, and two among the five in Ge.", "definitions": "Strain and stress are positive in tension. The conventional cell's a lies along x and its b in the plane of x and y, and tensors are listed as xx, yy, zz, yz, xz and xy. The elastic dipole is minus the formation energy's slope in the strain, with the atoms' chemical potentials fixed. The relaxation volume is that energy's slope in the pressure, where 1 Å³ is 6.24 meV/GPa. It's the crystal's change of volume at a fixed number of sites. An atom's listed neighbours are only its nearest, and may leave out bonds that are over about a tenth longer. The barrier is the saddle's energy over the lowest form's, which needn't lie beside it, and leaves out the defect's formation. The migration dipole is the saddle's less the mean over the lowest form's orientations, and a positive migration volume means that pressure raises the barrier. Under biaxial strain the crystal is a film on the named plane with a free face, and under uniaxial stress a bar along the named direction with free sides, both by linear elasticity. Slopes are for the printed orientation under each equivalent plane or direction. The series takes at each sign the one that lowers the energy most, as if the defect could turn, and does so for the form and the saddle separately, so it gives the easiest copy of this hop, which needn't be enough for long-range travel. The barrier's slopes hold only while a strain splits the lowest form's orientations by less than kT.", "notes": ["This charge needn't be the stable one at a given Fermi level."], "host_crystal": {"space_group": "F-43m", "a_b_c_Å": {"r²SCAN": [5.547, 5.547, 5.547], "HSE06": [5.551, 5.551, 5.551], "PBEsol": [5.54, 5.54, 5.54]}, "volume_per_atom_Å3": {"r²SCAN": 21.33, "HSE06": 21.38, "PBEsol": 21.25}, "bulk_modulus_GPa": {"r²SCAN": 84, "HSE06": 85, "PBEsol": 81}, "elastic_constants_in_r²SCAN_GPa": {"C11": 149, "C12": 52, "C44": 77}, "band_gap_eV": {"r²SCAN": 0.77, "HSE06": 1.1, "PBEsol": 0.46}, "gap_under_pressure_meV_per_GPa": {"r²SCAN": -17.5, "HSE06": -17.6, "PBEsol": -19.4}}, "lowest_form": {"charge": 0, "net_spin_μB": 0, "structure_in_r²SCAN": {"point_group_within_0.04_Å": "-43m", "in_words": "One Pd lies between the sites, with 4 Si at 2.47 Å and 6 Ge at 2.82 Å.", "nearest_atoms_Å": ["Pd 0.00 0.00 0.00", "Si 1.43 -1.43 -1.43", "Si -1.43 1.43 -1.43", "Si -1.43 -1.43 1.43", "Si 1.43 1.43 1.43", "Ge 0.00 -2.82 0.00", "Ge 2.82 0.00 0.00", "Ge -2.82 0.00 0.00", "Ge 0.00 2.82 0.00", "Ge 0.00 0.00 2.82", "Ge 0.00 0.00 -2.82"]}, "Bader_charges_and_volumes_in_r²SCAN": "Pd -0.38 e and 17.7 Å³; the perfect host's Ge -0.35 e and 23.4 Å³; the perfect host's Si +0.35 e and 19.2 Å³", "elastic_dipole_eV": {"r²SCAN": [5.4, 5.4, 5.4, 0.0, 0.0, 0.0], "HSE06": [5.3, 5.3, 5.3, 0.0, 0.0, 0.0], "PBEsol": [4.9, 4.9, 4.9, 0.0, 0.0, 0.0]}, "relaxation_volume_Å3": {"r²SCAN": 10.3, "HSE06": 10.0, "PBEsol": 9.8}}, "saddle": {"charge": 0, "net_spin_μB": 0, "structure_in_r²SCAN": {"point_group_within_0.04_Å": "mm2", "in_words": "One Pd lies between the sites, with 4 Ge at 2.47 to 2.61 Å, 1 Si at 2.56 Å and 4 Si at 2.79 Å.", "nearest_atoms_Å": ["Pd 0.00 0.00 0.00", "Ge 1.51 1.51 -1.26", "Ge -1.50 -1.50 -1.26", "Si 0.00 0.00 -2.56", "Ge 1.42 -1.42 1.66", "Ge -1.42 1.42 1.66", "Si -0.02 -2.78 0.21", "Si -2.78 -0.02 0.21", "Si 0.02 2.78 0.21", "Si 2.78 0.02 0.21"]}, "Bader_charges_and_volumes_in_r²SCAN": "Pd -0.31 e and 17.7 Å³", "elastic_dipole_eV": {"r²SCAN": [5.0, 5.0, 5.3, 0.0, 0.0, 1.5], "HSE06": [5.0, 5.0, 5.1, 0.0, 0.0, 1.3], "PBEsol": [4.3, 4.3, 4.5, 0.0, 0.0, 1.1]}, "relaxation_volume_Å3": {"r²SCAN": 9.8, "HSE06": 9.5, "PBEsol": 8.6}}, "hop": {"largest_moves_between_its_ends": "Pd by (2.8, -2.8, 0.0) Å", "barrier_eV": {"r²SCAN": 0.32, "HSE06": 0.3, "PBEsol": 0.28}, "migration_dipole_eV": {"r²SCAN": [-0.4, -0.4, -0.1, 0.0, 0.0, 1.5], "HSE06": [-0.3, -0.3, -0.2, 0.0, 0.0, 1.3], "PBEsol": [-0.7, -0.7, -0.4, 0.0, 0.0, 1.1]}, "migration_volume_Å3": {"r²SCAN": -0.5, "HSE06": -0.5, "PBEsol": -1.1}, "slopes_of_the_barrier": {"meV_per_%_of_biaxial_strain": {"(0 0 1)": {"r²SCAN": 7, "HSE06": 5, "PBEsol": 10}, "(0 1 0), (1 0 0)": {"r²SCAN": 2, "HSE06": 3, "PBEsol": 6}}, "meV_per_%_of_strain_under_uniaxial_stress": {"[1 1 0]": {"r²SCAN": -12, "HSE06": -11, "PBEsol": -7}, "[1 -1 0]": {"r²SCAN": 19, "HSE06": 16, "PBEsol": 16}, "[1 0 -1], [0 1 1], [0 1 -1], [1 0 1]": {"r²SCAN": 1, "HSE06": 1, "PBEsol": 3}}}, "classical_rates_with_an_assumed_prefactor_of_1e13_per_s": {"at_400_°C": {"log10_of_hops_per_s": {"r²SCAN": 10.6, "HSE06": 10.7, "PBEsol": 10.9}, "factor_at_1_GPa_of_pressure": {"r²SCAN": 1.1, "HSE06": 1.1, "PBEsol": 1.1}, "range_of_the_methods_in_decades": 0.3}, "at_1000_°C": "A method's barrier is under 3 kT, so such a rate doesn't apply."}}, "agreement_of_the_methods": "Each of the defect's volumes and slopes has 3 methods. Of the 6 that aren't close to zero, they agree on every sign, and their range is a median 31% of the largest size. ", "series_in_r²SCAN": {"hydrostatic_pressure": {"volume_change_%": [-1.5, 0.0, 1.5], "pressure_GPa": [1.31, 0.0, -1.22], "lowest_form": {"change_in_formation_energy_meV": [84, 0, -79], "mean_distance_from_Pd_to_its_4_nearest_Si_Å": [2.464, 2.471, 2.478]}, "saddle": {"change_in_formation_energy_meV": [79, 0, -75], "mean_distance_from_Pd_to_its_4_nearest_Ge_Å": [2.532, 2.54, 2.548]}, "barrier_eV": [0.31, 0.315, 0.319]}, "biaxial_strain_on_(0 0 1)_unless_another_is_named": {"strain_%": [-2.0, -1.0, 0.0, 1.0, 2.0], "stress_GPa": [-3.53, -1.7, 0.0, 1.59, 3.07], "volume_change_per_unit_strain": 1.3, "lowest_form": {"change_in_formation_energy_meV": [138, 70, 0, -72, -145], "mean_distance_from_Pd_to_its_4_nearest_Si_Å": [2.459, 2.465, 2.471, 2.478, 2.484]}, "saddle": {"plane": ["(0 0 1)", "(0 0 1)", null, "(0 1 0)", "(0 1 0)"], "change_in_formation_energy_meV": [121, 62, 0, -71, -147], "mean_distance_from_Pd_to_its_4_nearest_Ge_Å": [2.528, 2.534, 2.54, 2.549, 2.558]}, "barrier_eV": [0.298, 0.308, 0.315, 0.316, 0.314]}, "uniaxial_stress_along_[1 1 0]_unless_another_is_named": {"strain_%": [-1.0, 0.0, 1.0], "stress_GPa": [-1.63, 0.0, 1.55], "volume_change_per_unit_strain": 0.63, "lowest_form": {"change_in_formation_energy_meV": [31, 0, -37], "mean_distance_from_Pd_to_its_4_nearest_Si_Å": [2.469, 2.471, 2.475]}, "saddle": {"direction": ["[1 -1 0]", null, "[1 1 0]"], "change_in_formation_energy_meV": [13, 0, -48], "mean_distance_from_Pd_to_its_4_nearest_Ge_Å": [2.539, 2.54, 2.544]}, "barrier_eV": [0.298, 0.315, 0.304]}}, "run_times": ["r²SCAN relaxation and search for lower states of the perfect supercell, in the DFT code (256 atoms): 131 s on 32 vCPUs (AMD EPYC).", "r²SCAN relaxation and search for lower states, in the DFT code (257 atoms): 346 s on 32 vCPUs (Intel Xeon).", "r²SCAN relaxations and searches for lower states under strain of the perfect supercell, in the DFT code, 5 runs (256 atoms): 213 to 448 s each on 32 vCPUs (AMD EPYC).", "r²SCAN relaxations and searches for lower states under strain, in the DFT code (257 atoms): 4,425 s on 32 vCPUs (Intel Xeon).", "r²SCAN saddle search and search for lower states, in the DFT code (257 atoms): 1,318 s on 32 vCPUs (AMD EPYC).", "r²SCAN saddle searches and searches for lower states under strain, in the DFT code (257 atoms): 2,121 s on 32 vCPUs (Intel Xeon).", "HSE06 relaxation and search for lower states of the perfect supercell, in the DFT code (256 atoms): 55 s on one H200.", "HSE06 relaxation and search for lower states, in the DFT code (257 atoms): 71 s on one H200.", "HSE06 saddle search and search for lower states, in the DFT code (257 atoms): 62 s on one H200.", "PBEsol relaxation and search for lower states of the perfect supercell, in the DFT code (256 atoms): 169 s on 16 vCPUs (AMD EPYC).", "PBEsol relaxation and search for lower states, in the DFT code (257 atoms): 190 s on 16 vCPUs (AMD EPYC).", "PBEsol saddle search and search for lower states, in the DFT code (257 atoms): 223 s on 16 vCPUs (AMD EPYC)."]}